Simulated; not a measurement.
{"property": "capture of carriers at a defect's level", "host": "SiGe, ordered as zinc blende (the real alloy is random)", "formula": "SiGe", "space_group": "F-43m", "defect": "B on a site of Ge next to a vacancy of Si", "symbol": "B_Ge–v_Si", "level": "(0/-1)", "series": ["Capture at the levels of B_Ge–v_Si in SiGe, ordered as zinc blende (the real alloy is random)", "Capture at the (0/-1) level of B_Ge in SiGe, ordered as zinc blende (the real alloy is random), alone and with a neighbouring defect", "Capture at the (0/-1) level of v_Si in SiGe, ordered as zinc blende (the real alloy is random), alone and with a neighbouring defect"], "method": "Every value is calculated by DFT, and not measured, in our plane-wave PAW DFT code. Each is under its method's name: the screened hybrid HSE06; DD-r²SCAN, which is r²SCAN with a share of 1/ε∞ = 0.081 of unscreened exact exchange; the middle-range hybrid HISS; or plain r²SCAN, whose gap is too narrow. The cell has 216 sites, on r²SCAN's lattice, with a shifted 2×2×2 k-mesh and smooth cutoffs centred on 360 eV (HSE06 and HISS) and 390 eV (DD-r²SCAN and r²SCAN). The defect's runs and the band edges take large frozen cores for Ge. Each charge's start came from a search of many sites, shapes and spins in r²SCAN and HSE06, on an earlier build. HSE06 relaxed those starts. To find two states that a downhill path joins, one charge's structure is then given the other charge and relaxed. Each method relaxed both states at those spins, and followed each along the line through the minima, with closed shells kept unpolarised. Lower electronic states were searched for at both minima's structures, and not at the other points. The points take a looser SCF tolerance than the default, which moved a test's energy by under 0.2 meV. Where the carrier leaves its orbital on the defect, the difference of the two curves is extended as a straight line. Levels have Kumagai and Oba's correction (Phys. Rev. B 89, 195205), and count from that method's own band edges. Cross-sections follow Alkauskas, Yan and Van de Walle (Phys. Rev. B 90, 075202), on each method's anharmonic curves. All take HSE06's electron–phonon coupling with the bands within 26 meV of the edge, uncorrected for the cell's charge, and a point charge's Sommerfeld factor at HSE06's harmonic mean mass. That analysis is by our own code. There is no spin–orbit coupling, dispersion term, vibrational entropy or narrowing of the gap by vibrations.", "lab_check": {"result": "This kind missed most of the marks that were set before it was compared with measurements. Only its levels passed. The figures are HSE06's, mostly for Si, Ge and GaN, and no gate oxide or silicon nitride was checked.", "levels": "Passed in HSE06 and DD-r²SCAN, and missed in the other two. 55 of 57 were found, and missed by 0.13 eV on average (10% of the gap), and by up to 0.67. DD-r²SCAN's missed by 0.13, HISS's by 0.18 and r²SCAN's by 0.28. Differences within a host missed by 0.14 eV, which is 90% of their mean size, though those over 0.2 eV had the right sign in 93% of pairs. The only three in oxides (Ga₂O₃ and ZnO) were all about 0.4 eV too shallow (34 to 71% of their depth). HSE06's gaps of GaN and AlN are 8% too narrow, and the other hybrids' 5 to 16% too wide. Oxides' gaps may be further off.", "relaxation_energies": "Missed. 20 were too large by 0.17 eV on average (53% of the measured mean), as an offset and not a factor, and the other hybrids' were larger still. In GaN about 0.07 eV of that comes from how the measured ones are defined. Changes within a host were good to 28%, and those over 0.1 eV had the right sign in 96% of pairs. Ten phonon energies were 37% too low, largely as they leave out the ions beyond the cell.", "light": "Missed. All 16 energies were too low, by 0.45 eV on average (17%; DD-r²SCAN's missed by 12% and HISS's by 11%) and by up to 1.3 in ZnO, though changes over 0.2 eV within a host all had the right sign. Ten widths in GaN were within 11% on average, but their order was unreliable.", "cross_sections": "Missed badly. 30 of 44 got a value. The 16 that release under three times their relaxation energy were off by a median factor of 10, and by up to 10⁵. The other 14 were off by a median factor of about 6,000, and by up to 10¹⁰ or more, nearly all too low, as were all 7 at attractive centres.", "barriers": "Missed. The cross-sections' own had a value for only 11, which missed by 0.02 eV on average, or as much as their size. Of the 16 classical barriers on the curves, 8 were under 0.1 eV, and the rest were 0.12 to 2.3 eV. So a high barrier or a small cross-section here doesn't show that the real capture is slow."}, "known_error": "A random sample, of 69 levels of 25 defects, was repeated in HSE06 in a cell about twice as large, at one k-point. In gaps over 2 eV the levels moved by 0.3% of the gap on average, the relaxation energies by 1.5% of their mean and the barriers by 5% of theirs. In narrower gaps those were 1.3%, 7% and 27%, the last mostly in a few cases. Cross-sections typically moved under twofold, but at worst by over 10⁵ (in Ge). By the later, fuller set of those repeats, about one in nine distances between the minima, and one in seven Huang–Rhys factors, moved by 10% or more. Searching 26 crossings in all coordinates changed their barriers by about 20% of their mean, and lowered 5 by over 0.1 eV. In a small cell, VASP's HSE06 repeated 172 sums of the two relaxation energies to 0.3% of their mean in the wider gaps, and to 0.5% in the narrower. In one more it ended in another electronic state, and was 55% higher. A barrier that rests on an extended curve is rough. Searching 61 defects again, with three times the random moves, found a lower state at 7 of their 183 stable charges (4%).", "definitions": "Q is the mass-weighted distance along the straight line from the higher charge's minimum (x = 0) to the lower's (x = 1). A charge's relaxation energy is its energy at the other's structure above its own minimum. Its phonon energy is from the cell's curvature along Q about that minimum, and its Huang–Rhys factor counts the phonons in its relaxation. A barrier on the curves is the least classical energy at which the two states meet, with the carrier at its band's edge. Tunnelling or a crossing off the line can make a real activation energy far lower, and a repulsive centre's field adds to it. Marcus's is (released − λ)²/4λ, for the mean relaxation energy λ, where the two are within twofold. A capture is inverted if it releases more than the final charge's relaxation energy. Light's energies are vertical ones, between the level and that band's edge. They're given where they lie in the gap and both charges keep the carrier on the defect, and don't show that it glows. A width is at half height, for a Gaussian. It takes one vibration along the line for all those in the cell, and so is narrower than they would give wherever soft and stiff ones both take part. A cross-section is for direct capture by many phonons alone, into one final structure, and is the coefficient over √(3kT/m), with the density-of-states mass. It leaves out capture through excited or hydrogen-like states, other vibrations, Auger capture and light, so a real one can be far larger. The carrier is taken to be in its band, though many oxides trap holes by themselves. A host's atom between the sites, with an empty site beside it, has sometimes just swung aside by about 1 Å, with its bonds whole. A small v is a vacancy.", "notes_with_values_in_HSE06_unless_they_name_another_method": ["Some of these results are doubtful; see the notes after them."], "band_gap_eV": {"HSE06": 1.09, "DD-r²SCAN": 1.1, "HISS": 1.35, "r²SCAN": 0.77}, "level_above_valence_band_eV": {"HSE06": 0.43, "DD-r²SCAN": 0.38, "HISS": 0.57, "r²SCAN": 0.25}, "distance_between_the_minima_u½Å": {"HSE06": 3.44, "DD-r²SCAN": 3.04, "HISS": 3.41, "r²SCAN": 2.34}, "longest_move_of_an_atom_Å": {"HSE06": 0.2, "DD-r²SCAN": 0.19, "HISS": 0.21, "r²SCAN": 0.15}, "states": [{"charge": 0, "net_spin_μB": 1, "structure_in_HSE06": "One B lies 0.57 Å from a 4-fold site of Ge, with 3 Si at 2.03 to 2.04 Å. A 4-fold site of Si is empty, 2.98 Å from the B.", "relaxation_energy_eV": {"HSE06": 0.13, "DD-r²SCAN": 0.1, "HISS": 0.12, "r²SCAN": 0.05}, "phonon_energy_meV": {"HSE06": 10, "DD-r²SCAN": 10, "HISS": 11, "r²SCAN": 10}, "Huang_Rhys_factor": {"HSE06": 13.0, "DD-r²SCAN": 10.0, "HISS": 12.0, "r²SCAN": 4.8}}, {"charge": -1, "net_spin_μB": 2, "structure_in_HSE06": "One B lies 0.55 Å from a 4-fold site of Ge, with 3 Si at 2.04 Å. A 4-fold site of Si is empty, 2.96 Å from the B.", "relaxation_energy_eV": {"HSE06": 0.16, "DD-r²SCAN": 0.13, "HISS": 0.17, "r²SCAN": 0.09}, "phonon_energy_meV": {"HSE06": 11, "DD-r²SCAN": 11, "HISS": 12, "r²SCAN": 12}, "Huang_Rhys_factor": {"HSE06": 14.0, "DD-r²SCAN": 12.0, "HISS": 15.0, "r²SCAN": 7.4}}], "electron_capture": {"reaction": "B_Ge–v_Si(0) + e⁻ → B_Ge–v_Si(-1)", "centre": "neutral", "energy_released_eV": {"HSE06": 0.66, "DD-r²SCAN": 0.72, "HISS": 0.78, "r²SCAN": 0.52}, "barrier_rests_on_an_extended_curve_in": "HSE06, DD-r²SCAN, HISS and r²SCAN", "barrier_on_the_curves_eV": {"HSE06": 0.44, "DD-r²SCAN": 0.7, "HISS": 0.59, "r²SCAN": 0.48}, "Marcus's_barrier_eV": {"HSE06": 0.48, "DD-r²SCAN": 0.78, "HISS": 0.67, "r²SCAN": 0.77}, "emitted_light_eV": {"HSE06": 0.51, "DD-r²SCAN": 0.59, "HISS": 0.61, "r²SCAN": 0.43}, "its_width_at_0_K_eV": {"HSE06": 0.1, "DD-r²SCAN": 0.09, "HISS": 0.1, "r²SCAN": 0.08}, "absorbed_light_that_frees_the_carrier_eV": {"HSE06": 0.79, "DD-r²SCAN": 0.82, "HISS": 0.91, "r²SCAN": 0.57}, "doubts_on_the_cross_section": "In HSE06 the capture releases over three times its relaxation energy, where one vibration gives far too little, and other routes usually take over.", "direct_multiphonon_cross_section_at_300_K_cm²": {"HSE06": 4.7e-21, "DD-r²SCAN": 1.5e-24, "HISS": 3.1e-23, "r²SCAN": 1.2e-21}, "its_range_among_the_hybrids_in_decades": 3.5, "in_HSE06": {"coupling_eV_per_u½Å": 0.0052, "coupling_taken_at": "B_Ge–v_Si(-1)", "Sommerfeld_factor_at_300_K": 1.0, "coefficient_at_300_K_cm³_per_s": 9.6e-14, "cross_section_cm²": {"150 K": "under 1e-24", "450 K": 3.1e-19}, "its_activation_energy_near_300_K_eV": 0.31}}, "hole_capture": {"reaction": "B_Ge–v_Si(-1) + h⁺ → B_Ge–v_Si(0)", "centre": "attractive", "energy_released_eV": {"HSE06": 0.43, "DD-r²SCAN": 0.38, "HISS": 0.57, "r²SCAN": 0.25}, "barrier_rests_on_an_extended_curve_in": "HSE06, DD-r²SCAN, HISS and r²SCAN", "barrier_on_the_curves_eV": {"HSE06": "0.2 to 0.4, by where the extension begins", "DD-r²SCAN": "0.2 to 0.4, by where the extension begins", "HISS": 0.33, "r²SCAN": "0.3 to 0.7, by where the extension begins"}, "Marcus's_barrier_eV": {"HSE06": 0.14, "DD-r²SCAN": 0.15, "HISS": 0.3, "r²SCAN": 0.13}, "emitted_light_eV": {"HSE06": 0.3, "DD-r²SCAN": 0.28, "HISS": 0.45, "r²SCAN": 0.21}, "its_width_at_0_K_eV": {"HSE06": 0.06, "DD-r²SCAN": 0.06, "r²SCAN": 0.03}, "absorbed_light_that_frees_the_carrier_eV": {"HSE06": 0.59, "DD-r²SCAN": 0.51, "HISS": 0.74, "r²SCAN": 0.34}, "doubts_on_the_cross_section": "An attractive centre often captures much faster through its hydrogen-like states.", "direct_multiphonon_cross_section_at_300_K_cm²": {"HISS": 6.6e-18}, "in_HSE06": {"coupling_eV_per_u½Å": 0.013, "coupling_taken_at": "B_Ge–v_Si(0)", "Sommerfeld_factor_at_300_K": 5.4}}, "agreement_between_methods": {"the_level_lies": {"in the gap's lower half": "HSE06, DD-r²SCAN, HISS and r²SCAN"}, "the_electron's_capture_is": {"inverted": "HSE06, DD-r²SCAN, HISS and r²SCAN"}, "the_hole's_capture_is": {"inverted": "HSE06, DD-r²SCAN, HISS and r²SCAN"}, "range_of_λ_among_the_hybrids_as_percent_of_its_mean": 24}, "atoms_in_HSE06": {"orbital_that_takes_the_carrier": "By Löwdin's projections at x = 0.5 and one k-point, which can make like atoms differ, it has 23% on Ge2 (mostly p) and 23% on Ge1 (mostly p), and 19% on the half of the atoms that is furthest from the defect.", "bonds_and_near_distances_that_change_most_Å_from_0_to_-1": ["Ge1–Ge2 3.239 → 3.489", "Ge3–Ge2 3.691 → 3.490", "Ge3–Ge1 3.690 → 3.490", "Ge1–Si4 2.493 → 2.425", "Si5–Ge2 2.492 → 2.425", "Ge4–Si4 2.466 → 2.421", "Si5–Ge5 2.466 → 2.421", "Ge3–Si7 2.398 → 2.425", "Ge3–Si6 2.398 → 2.425"], "shortest_distances_between_a_vacancy's_neighbours_Å": ["Ge–Ge 3.24 → 3.49 (3.92 in the perfect crystal)", "Ge–Ge 3.69 → 3.49 (3.92 in the perfect crystal)", "Ge–Ge 3.69 → 3.49 (3.92 in the perfect crystal)", "Ge–B 4.26 → 4.23 (3.92 in the perfect crystal)", "Ge–B 4.26 → 4.23 (3.92 in the perfect crystal)", "Ge–B 4.38 → 4.23 (3.92 in the perfect crystal)"], "columns": "atom | place at x = 0, in Å from the defect's middle | move to x = 1, in Å | moments at x = 0 and 1, in μB", "nearest_atoms": ["B1 | -0.86 0.86 0.86 | 0.01 -0.01 -0.01 | 0.00 0.00", "Si1 | 0.67 1.80 1.81 | 0.01 -0.01 -0.02 | 0.00 0.00", "Si2 | -1.80 -0.67 1.81 | 0.00 -0.01 -0.02 | 0.00 0.00", "Si3 | -1.80 1.80 -0.68 | 0.01 -0.01 -0.01 | 0.00 0.00", "Ge1 | 2.02 0.27 -2.23 | 0.10 0.07 0.11 | 0.05 0.31", "Ge2 | -0.27 -2.02 -2.23 | -0.07 -0.10 0.11 | 0.05 0.31", "Ge3 | 2.23 -2.23 0.48 | -0.11 0.11 -0.13 | 0.41 0.31", "Si4 | 3.48 1.76 -0.86 | 0.09 0.08 -0.02 | 0.00 0.06", "Si5 | -1.76 -3.48 -0.86 | -0.08 -0.09 -0.02 | 0.00 0.06", "Si6 | 0.87 -3.60 1.90 | 0.01 0.03 -0.06 | 0.05 0.06", "Si7 | 3.60 -0.87 1.90 | -0.03 -0.01 -0.06 | 0.05 0.06", "Ge4 | 4.93 3.21 -2.23 | 0.06 0.06 0.00 | 0.00 0.03", "Ge5 | -3.21 -4.93 -2.23 | -0.06 -0.06 0.00 | 0.00 0.03"]}, "curves_in_HSE06": {"columns": "x | Q in u½Å | the cell's energy in eV above its own minimum, of B_Ge–v_Si(0) | of B_Ge–v_Si(-1). Brackets mark a point that the curve leaves out, as one charge's electrons are changing their state there or before it, and a dash one that wasn't obtained.", "points": ["-3.74 | -12.87 | 2.678 | –", "-2.90 | -9.98 | 1.444 | –", "-2.00 | -6.87 | 0.629 | (1.055)", "-1.02 | -3.52 | 0.153 | 0.624", "0.00 | 0.00 | 0.000 | 0.158", "0.25 | 0.86 | 0.009 | 0.090", "0.50 | 1.72 | 0.034 | 0.041", "0.75 | 2.58 | 0.075 | 0.010", "1.00 | 3.44 | 0.127 | 0.000", "1.91 | 6.59 | (0.256) | 0.153", "2.79 | 9.61 | – | 0.614", "3.68 | 12.66 | – | 1.402", "4.62 | 15.89 | – | 2.604"]}, "repeats": {"HSE06_in_64_sites_at_one_k_point": {"level_above_valence_band_eV": 0.6, "distance_u½Å": 2.47, "relaxation_energies_eV": [0.13, 0.13], "barriers_eV": {"electron": 0.26, "hole": "0.5 to 0.7, by where the extension begins"}, "sum_of_that_cell's_own_two_relaxation_energies_at_those_structures_eV": {"HSE06 in our DFT code": 0.265, "HSE06 in VASP 6.6.1, at 600 eV": 0.264}}}, "host_crystal": {"primitive_cell_Å": ["2.7734 -2.7734 0.0000", "-2.7734 0.0000 -2.7734", "2.7734 2.7734 0.0000"], "supercell_matrix": [[3, 6, 3], [3, 0, 3], [3, 0, -3]], "nearest_image_Å": 16.6, "means_over_directions_in_HSE06": {"optical_permittivity": 12.37, "static_permittivity": 12.4}, "masses_of_one_band_and_valley_in_HSE06": {"electron": {"density_of_states": 0.33, "harmonic_mean": 0.26}, "hole": {"density_of_states": 0.46, "harmonic_mean": 0.16}}}, "notes_on_the_results": {"notes_with_values_in_HSE06_unless_they_name_another_method": ["B_Ge–v_Si(-1) has parallel spins that are shared among several atoms, which a hybrid's single determinant may favour too much.", "In the search for starts B_Ge–v_Si(-1) had another spin within 0.1 eV, so its spin is undecided.", "In HISS the carrier changes its orbital on the defect between the minima. The curves keep to one orbital, so barriers beyond that change are less sure."]}, "run_times": ["HSE06 relaxation and search for lower electronic states in our DFT code, 3 runs (215 atoms): 39 to 45 s each on one H200.", "HSE06 in our DFT code: both charges' relaxations, the points of both curves, and the searches for lower electronic states, 2 runs (63 to 215 atoms): 138 to 429 s each on one H200.", "HSE06 relaxation of the perfect supercell, and band edges in the primitive cell, in our DFT code, 2 runs (64 to 216 atoms): 15 to 20 s each on one H200.", "HSE06 electron–phonon couplings with the band edges in our DFT code (215 atoms): 358 s on one H200.", "DD-r²SCAN in our DFT code: both charges' relaxations, the points of both curves, and the searches for lower electronic states (215 atoms): 553 s on one H200.", "DD-r²SCAN relaxation of the perfect supercell, and band edges in the primitive cell, in our DFT code (216 atoms): 28 s on one H200.", "HISS in our DFT code: both charges' relaxations, the points of both curves, and the searches for lower electronic states (215 atoms): 477 s on one H200.", "HISS relaxation of the perfect supercell, and band edges in the primitive cell, in our DFT code (216 atoms): 24 s on one H200.", "r²SCAN in our DFT code: both charges' relaxations, the points of both curves, and the searches for lower electronic states (215 atoms): 3,019 s on 32 vCPUs (AMD EPYC).", "r²SCAN relaxation of the perfect supercell, and band edges in the primitive cell, in our DFT code (216 atoms): 45 s on 32 vCPUs (AMD EPYC)."]}